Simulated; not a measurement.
{"material": "amorphous SiO₂/largely crystalline HfO₂ with an oxide layer of 75% Sn and 25% Ag", "family": "dipole layers between amorphous silica and largely crystalline hafnia", "design": {"dopant": "Sn", "codopant": "Ag", "share": 25}, "added_cations_1e14_per_cm2": {"Ag": 1.81, "Sn": 5.44}, "method": "Learned potentials made this structure. NEP89 quenched the two films, and PET-MAD relaxed them, and then, with every mass set to 25 u, melted the middle of the stack at 5000 K, held it at 3200 K for 4.5 ps, cooled it to 1400 K in 9 ps and then to 100 K, and relaxed it. r²SCAN at 500 eV (PAW, Γ point, dipole correction) then relaxed it for up to 12 steps, towards 0.12 eV/Å. Atoms tagged 0 stayed where the potentials put them, and those tagged 2 moved as one body. The undoped stacks' and crystalline oxides' values were calculated beforehand in the DFT code, with the same PAW files. A threshold shift is the vacuum step of a blank, which is the same stack with a layer of HfO₂, less this stack's.", "check_against_measurements": "This method missed its check: for six elements, differences between mean shifts were 0.32 V off, where 0.25 was allowed and predicting no change gives 0.44. That supports a large change's direction, and not its size. The other quantities are unchecked. No measured shift was compared for Ag. No measured shift was compared for Sn.", "limits": "There is no silicon channel, gate metal or fixed charge, and the layer was put at the interface by hand. The potentials have no explicit long-range electrostatics. PET-MAD's energies favour large dipoles more than r²SCAN's do, so it probably exaggerates differences between layers. The slab's free faces can set its gap. The melt's height is fixed by an assumed volume for each oxide, which the added thickness mostly repeats.", "note": "This is one small glass. Its step scatters from glass to glass by 0.6 to 1.2 V, depending on the layer, so only the mean of many is a prediction. A state's shares are as the DFT code divides it among the atoms, and another division would give other shares.", "zero_of_the_shifts": "The blank only adds HfO₂ to HfO₂, which should shift nothing, yet its vacuum step lies 0.26 ± 0.05 V from that of the stack with no layer, for an unknown cause. So the zero of these shifts is unsure by about that much, and those from the blank were mostly more negative than the measured ones. This layer's mean shift is negative from the blank and positive from the stack with no layer, so the calculation doesn't show which way it moves a threshold.", "threshold_shift_of_all_cells_V": {"mean": -0.268, "standard_error": 0.071, "cells": 116, "mean_from_the_stack_with_no_layer": 0.018}, "r2SCAN": {"vacuum_step_hafnia_less_silica_eV": 0.022, "slab_gap_eV": 1.775, "highest_filled_state_shares": {"O": 0.43, "Si": 0.0, "Hf": 0.04, "Ag": 0.53, "Sn": 0.0}, "lowest_empty_state_shares": {"O": 0.59, "Si": 0.03, "Hf": 0.04, "Ag": 0.05, "Sn": 0.29}, "threshold_shift_V": -0.99, "largest_force_left_eV_per_angstrom": 0.097, "dopants": {"Ag": {"effective_coordination_number": 3.09, "oxygen_bond_angstrom": 2.251, "share_of_its_oxygens_on_Si": 0.17, "share_of_its_oxygens_on_Hf": 0.83}, "Sn": {"effective_coordination_number": 4.76, "oxygen_bond_angstrom": 2.018, "share_of_its_oxygens_on_Si": 0.25, "share_of_its_oxygens_on_Hf": 0.67}}, "Si_O_Si_bridges": 45, "oxygens_on_one_Si": 6, "O_O_bonds": 0}, "structure_from_the_learned_potentials": {"cell_angstrom": [10.5, 10.5, 29.0], "elements": "O O O Si O O Si O O Si Si Si O O Si Si O Si O Si O Si Si Si O O Si O Si O O O Si Si O O Si O O Si O O Si O O O O O O O O O O Si O Si Si O O Si O O O O O O O O Si O O O O Hf Hf O O O O O O O O Hf Hf O O Hf O O O Hf O O O O Hf Hf O O O O Hf O Hf O O O Hf O Hf Hf O O O O O Hf Hf Hf O O O Hf Hf O O Hf O Hf O O O Hf O Hf O O O O Hf O Hf O Ag Sn Ag O Sn O O O O O Sn Sn O O O O O O Sn Sn O", "tags": "011011110011110001000010000011011101011110111101000011001110011110001010212112212221211212111111112222111222212212111221122122111222221121122211111111111111111111111", "positions_angstrom": [[9.99, 1.163, 5.324], [6.692, 1.114, 10.921], [5.046, 8.134, 13.731], [6.334, 0.602, 7.114], [10.484, 8.529, 9.222], [8.846, 2.386, 12.362], [8.944, 3.504, 11.168], [0.307, 9.332, 11.466], [8.33, 4.993, 7.816], [7.31, 4.896, 9.08], [10.37, 1.829, 9.262], [4.168, 8.779, 9.722], [8.172, 9.414, 10.472], [10.326, 3.131, 10.302], [10.016, 8.405, 7.704], [2.273, 7.023, 6.934], [2.165, 5.665, 6.036], [7.863, 6.302, 11.585], [5.89, 4.426, 8.4], [10.462, 2.546, 6.113], [2.137, 4.033, 8.105], [7.879, 7.685, 5.89], [3.971, 3.5, 11.506], [8.198, 4.75, 6.199], [9.816, 9.944, 7.203], [5.176, 10.099, 6.562], [4.969, 8.501, 6.784], [7.59, 0.715, 6.095], [9.245, 1.172, 13.371], [7.449, 6.233, 9.992], [8.616, 7.689, 7.328], [4.132, 1.966, 11.099], [2.166, 5.441, 12.154], [9.191, 9.103, 11.692], [2.608, 6.528, 8.459], [7.749, 3.648, 10.055], [9.007, 10.452, 5.878], [2.59, 3.872, 12.345], [3.838, 4.41, 10.126], [7.652, 0.33, 9.889], [8.453, 1.266, 14.819], [3.49, 7.952, 6.339], [4.937, 7.227, 12.381], [8.832, 7.548, 12.06], [8.928, 1.22, 9.579], [1.39, 1.881, 16.205], [8.546, 9.016, 5.127], [8.777, 4.977, 11.912], [6.987, 0.029, 8.478], [0.841, 7.789, 6.983], [8.214, 6.169, 5.356], [1.482, 3.083, 5.752], [4.518, 7.766, 10.939], [5.169, 0.739, 11.357], [6.249, 7.796, 6.046], [5.566, 3.624, 7.001], [2.586, 5.113, 9.296], [6.391, 6.477, 12.3], [0.941, 0.63, 9.605], [2.477, 4.132, 6.52], [10.492, 2.224, 7.696], [0.994, 5.918, 13.087], [4.76, 10.186, 10.192], [2.534, 9.014, 9.723], [3.674, 6.136, 12.68], [5.664, 2.043, 7.314], [4.088, 3.887, 6.373], [4.992, 8.235, 8.372], [1.012, 9.538, 9.996], [6.736, 4.058, 5.952], [1.721, 5.635, 10.601], [9.41, 3.754, 5.769], [3.492, 0.335, 21.86], [3.096, 0.394, 19.473], [2.079, 5.592, 22.344], [5.156, 3.833, 12.583], [9.896, 7.472, 17.827], [8.7, 2.093, 23.824], [8.702, 9.089, 23.825], [7.68, 10.321, 17.799], [0.964, 0.342, 22.059], [6.215, 3.843, 22.06], [0.642, 9.093, 23.871], [1.231, 0.076, 15.116], [9.996, 0.341, 23.451], [4.042, 5.573, 18.291], [3.214, 0.27, 15.065], [2.08, 9.092, 22.345], [9.474, 3.98, 16.123], [8.701, 5.593, 23.826], [5.136, 0.232, 12.863], [3.331, 3.761, 19.595], [7.614, 2.077, 20.24], [2.271, 2.113, 20.254], [2.258, 7.396, 17.937], [7.442, 9.27, 20.121], [6.195, 8.937, 18.521], [2.666, 5.685, 16.808], [8.743, 7.336, 21.867], [3.45, 9.089, 23.818], [8.744, 0.337, 21.868], [0.641, 2.093, 23.872], [0.803, 8.922, 18.176], [7.097, 9.129, 14.899], [6.062, 5.48, 18.816], [6.216, 0.344, 22.059], [3.49, 3.839, 21.861], [0.962, 3.842, 22.056], [4.743, 7.342, 23.446], [2.063, 3.958, 17.819], [7.332, 9.093, 22.352], [2.078, 2.093, 22.344], [2.277, 8.976, 20.077], [5.889, 2.092, 23.873], [7.499, 5.493, 20.24], [10.028, 4.743, 18.64], [9.606, 2.118, 18.666], [4.743, 0.341, 23.445], [9.996, 3.841, 23.45], [3.508, 1.935, 16.41], [7.532, 4.394, 17.92], [0.965, 7.341, 22.058], [6.216, 7.343, 22.061], [8.575, 3.787, 19.664], [4.743, 3.841, 23.445], [5.89, 5.591, 23.873], [3.867, 2.011, 18.322], [9.023, 5.798, 16.998], [1.092, 8.693, 14.452], [7.33, 2.093, 22.351], [3.448, 2.09, 23.815], [3.45, 5.593, 23.816], [0.643, 5.591, 23.871], [9.995, 7.341, 23.45], [5.264, 3.911, 19.67], [3.326, 7.212, 19.689], [3.492, 7.337, 21.86], [10.312, 9.921, 19.512], [3.608, 3.781, 15.586], [8.74, 3.84, 21.868], [7.331, 5.592, 22.353], [5.89, 9.094, 23.872], [8.633, 0.388, 19.666], [5.413, 1.37, 15.777], [9.465, 7.219, 19.885], [8.39, 10.148, 15.98], [7.164, 2.915, 16.116], [0.321, 1.062, 13.684], [0.213, 6.975, 14.522], [8.799, 10.183, 12.836], [8.9, 6.84, 15.206], [5.188, 8.891, 16.52], [2.196, 10.358, 17.75], [10.285, 9.929, 16.488], [6.032, 7.303, 15.543], [0.259, 3.141, 17.36], [4.838, 10.066, 19.212], [5.332, 7.356, 19.477], [2.394, 5.548, 20.26], [0.837, 5.899, 16.057], [6.444, 5.42, 14.942], [4.033, 6.348, 15.472], [4.699, 4.769, 14.274], [5.154, 10.138, 14.755], [6.988, 6.956, 17.356]]}, "structure_after_r2SCAN": {"cell_angstrom": [10.5, 10.5, 29.0], "elements": "O O O Si O O Si O O Si Si Si O O Si Si O Si O Si O Si Si Si O O Si O Si O O O Si Si O O Si O O Si O O Si O O O O O O O O O O Si O Si Si O O Si O O O O O O O O Si O O O O Hf Hf O O O O O O O O Hf Hf O O Hf O O O Hf O O O O Hf Hf O O O O Hf O Hf O O O Hf O Hf Hf O O O O O Hf Hf Hf O O O Hf Hf O O Hf O Hf O O O Hf O Hf O O O O Hf O Hf O Ag Sn Ag O Sn O O O O O Sn Sn O O O O O O Sn Sn O", "tags": "011011110011110001000010000011011101011110111101000011001110011110001010212112212221211212111111112222111222212212111221122122111222221121122211111111111111111111111", "positions_angstrom": [[9.99, 1.163, 5.324], [6.688, 1.079, 10.911], [4.845, 8.103, 13.599], [6.334, 0.602, 7.114], [10.472, 8.529, 9.219], [8.813, 2.356, 12.331], [8.915, 3.492, 11.169], [0.276, 9.337, 11.448], [8.33, 4.993, 7.816], [7.31, 4.896, 9.08], [10.36, 1.834, 9.267], [4.128, 8.761, 9.688], [8.161, 9.366, 10.428], [10.301, 3.138, 10.295], [10.016, 8.405, 7.704], [2.273, 7.023, 6.934], [2.165, 5.665, 6.036], [7.824, 6.289, 11.582], [5.89, 4.426, 8.4], [10.462, 2.546, 6.113], [2.137, 4.033, 8.105], [7.879, 7.685, 5.89], [3.966, 3.463, 11.401], [8.198, 4.75, 6.199], [9.816, 9.944, 7.203], [5.176, 10.099, 6.562], [4.969, 8.501, 6.784], [7.59, 0.715, 6.095], [9.172, 1.128, 13.336], [7.451, 6.232, 9.981], [8.616, 7.689, 7.328], [4.14, 1.955, 10.916], [2.117, 5.333, 12.085], [9.166, 9.077, 11.665], [2.608, 6.528, 8.459], [7.737, 3.637, 10.038], [9.007, 10.452, 5.878], [2.561, 3.766, 12.218], [3.854, 4.445, 10.075], [7.656, 0.302, 9.887], [8.329, 1.198, 14.748], [3.49, 7.952, 6.339], [4.838, 7.162, 12.285], [8.833, 7.515, 12.044], [8.934, 1.193, 9.586], [1.178, 1.766, 16.052], [8.546, 9.016, 5.127], [8.717, 4.956, 11.923], [6.987, 0.029, 8.478], [0.841, 7.789, 6.983], [8.214, 6.169, 5.356], [1.482, 3.083, 5.752], [4.418, 7.686, 10.847], [5.144, 0.729, 11.277], [6.249, 7.796, 6.046], [5.566, 3.624, 7.001], [2.58, 5.112, 9.276], [6.334, 6.491, 12.243], [0.94, 0.643, 9.602], [2.477, 4.132, 6.52], [10.492, 2.224, 7.696], [0.945, 5.773, 13.023], [4.766, 10.141, 10.146], [2.504, 9.033, 9.68], [3.623, 6.026, 12.574], [5.664, 2.043, 7.314], [4.088, 3.887, 6.373], [4.992, 8.235, 8.372], [0.992, 9.55, 9.988], [6.736, 4.058, 5.952], [1.66, 5.569, 10.543], [9.41, 3.754, 5.769], [3.19, 0.172, 21.606], [2.789, 0.234, 19.224], [1.778, 5.428, 22.09], [5.138, 3.758, 12.492], [9.646, 7.294, 17.618], [8.398, 1.93, 23.57], [8.4, 8.926, 23.571], [7.412, 10.201, 17.586], [0.662, 0.179, 21.805], [5.914, 3.68, 21.806], [0.341, 8.93, 23.617], [1.098, -0.096, 15.07], [9.694, 0.178, 23.197], [3.772, 5.417, 18.078], [3.051, 0.206, 14.907], [1.779, 8.928, 22.091], [9.245, 3.843, 15.887], [8.399, 5.43, 23.572], [5.016, 0.244, 12.774], [3.074, 3.61, 19.375], [7.329, 1.932, 19.978], [1.967, 1.96, 19.989], [2.018, 7.241, 17.697], [7.169, 9.123, 19.889], [5.923, 8.818, 18.333], [2.444, 5.56, 16.574], [8.442, 7.173, 21.613], [3.148, 8.926, 23.564], [8.442, 0.174, 21.614], [0.34, 1.93, 23.618], [0.543, 8.733, 18.004], [6.897, 9.06, 14.72], [5.795, 5.351, 18.572], [5.914, 0.181, 21.805], [3.189, 3.676, 21.607], [0.661, 3.678, 21.802], [4.442, 7.178, 23.192], [1.843, 3.816, 17.559], [7.03, 8.93, 22.098], [1.777, 1.93, 22.09], [1.976, 8.807, 19.819], [5.588, 1.929, 23.619], [7.206, 5.337, 19.995], [9.769, 4.576, 18.411], [9.333, 1.966, 18.42], [4.441, 0.178, 23.191], [9.694, 3.678, 23.196], [3.275, 1.904, 16.209], [7.277, 4.295, 17.667], [0.664, 7.178, 21.804], [5.915, 7.18, 21.807], [8.289, 3.632, 19.426], [4.442, 3.678, 23.191], [5.589, 5.428, 23.619], [3.599, 1.851, 18.109], [8.783, 5.652, 16.746], [0.947, 8.557, 14.287], [7.029, 1.93, 22.097], [3.147, 1.927, 23.561], [3.149, 5.43, 23.562], [0.342, 5.428, 23.617], [9.694, 7.178, 23.196], [5.014, 3.761, 19.405], [3.053, 7.046, 19.459], [3.191, 7.174, 21.606], [10.047, 9.793, 19.286], [3.392, 3.734, 15.37], [8.439, 3.677, 21.614], [7.029, 5.429, 22.099], [5.588, 8.931, 23.618], [8.374, 0.247, 19.442], [5.2, 1.36, 15.589], [9.151, 7.036, 19.641], [8.2, 10.027, 15.811], [6.894, 2.806, 15.949], [0.234, 0.955, 13.641], [0.013, 6.872, 14.333], [8.707, 10.144, 12.785], [8.694, 6.769, 14.988], [4.953, 8.839, 16.329], [1.915, 10.152, 17.462], [10.06, 9.72, 16.308], [5.83, 7.259, 15.378], [0.012, 3.019, 17.157], [4.545, 9.934, 19.002], [5.05, 7.218, 19.226], [2.104, 5.387, 20.003], [0.594, 5.767, 15.862], [6.351, 5.387, 14.797], [3.917, 6.253, 15.327], [4.636, 4.67, 14.175], [4.976, 10.095, 14.637], [6.755, 6.899, 17.162]]}, "run_times": ["melt and quench of 2 cells with the learned potential PET-MAD, 64 runs (165 atoms): 2,189 to 5,012 s each on 4 vCPUs (AMD EPYC, Intel Xeon).", "r²SCAN relaxation, 127 runs (165 atoms): 136 to 1,533 s each on 16 vCPUs (AMD EPYC, Intel Xeon).", "HSE06 single point, 4 runs (165 atoms): 758 to 1,166 s each on 16 vCPUs (Intel Xeon)."]}